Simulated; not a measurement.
{"formula": "Li3MnN2", "space_group": "Cmcm", "property": "plasma frequency and Fermi velocity", "method": {"name": "r²SCAN", "program": "The DFT code and BoltzTraP2 26.3.1", "known_error": "In our tests on 28 metals, its plasma frequencies missed the measured ones by 13% in the median and were mostly too high, most of all in the magnets Fe and FeSn, at 1.7 and 2.6 times the measured."}, "notes": ["BoltzTraP2 interpolated the bands from 1309 irreducible k-points. The sums over the Fermi surface are at 300 K, without spin–orbit coupling. The plasma frequency is Drude's, unscreened. All electrons are taken to have one mean free path λ, which isn't calculated. Correlations that make electrons heavier are left out.", "These are the figures of the magnetic order that is given, and can change much with that order.", "The remaining notes are on the crystal's structure and ground state.", "r²SCAN can give a metal moments that are too large, or that the real one lacks, and can choose the wrong order."], "caution": "The crystal's structure or ground state is in some doubt; see the notes after the results.", "structure": {"cell": {"a": 6.966, "b": 6.247, "c": 5.861}, "sites": [["Li", "4c", 0, 0.2358, 0.25], ["Li", "8e", 0.302, 0, 0], ["Mn", "4c", 0, 0.8359, 0.25], ["N", "4a", 0, 0, 0], ["N", "4c", 0, 0.5654, 0.25]], "relaxed_in": "r²SCAN", "starting_structure": "a calculated one from the Alexandria database"}, "values": {"plasma_frequency_eV": 1.77, "rms_fermi_velocity_1e5_m_per_s": 2.3, "resistivity_times_mean_free_path_1e-16_ohm_m2": 42.3, "lowest_plasma_frequency_eV": 0.75, "highest_plasma_frequency_eV": 2.71, "resistivity_times_mean_free_path_along_best_axis_1e-16_ohm_m2": 21.8, "resistivity_times_mean_free_path_along_worst_axis_1e-16_ohm_m2": 177}, "ground_state": {"method": "r²SCAN", "program": "dft", "energy_above_hull_meV_per_atom": 87, "magnetic_order": "antiferromagnetic"}, "notes_on_the_results": {"notes": ["The plasma frequency is 2.71 eV along c, 1.24 along a and 0.75 along b, with a root mean square of 1.77. On their own k-mesh, these sums have 0.24 states per eV and atom at the Fermi level.", "The resistivity times λ is 21.8 × 10⁻¹⁶ Ω m² along c, 51.4 along a and 177 along b, with a harmonic mean of 42.3.", "The remaining notes are on the crystal's structure and ground state.", "Another structure of this formula, one from the Materials Project in space group Ia-3, lies 40 meV per atom below the crystal.", "In its magnetic order, a distortion shifts atoms by up to 0.04 Å, which is averaged out in the structure that is given.", "Without a U, r²SCAN may turn an insulating nitride with moments into a metal: in our tests HSE06 opened a gap of over 0.3 eV in 12 of 40 such metals."]}, "run_times": {"this_property": ["r²SCAN single point with band energies, 12 runs (48 atoms, 180 k-points, spin-polarised): from 80 s (bands at 36 k-points) to 5.7 min (bands at 320 k-points) on 16 vCPUs, summing to 32 min.", "BoltzTraP2, band interpolation and Boltzmann transport, 5 runs (48 atoms, 16 bands): from 4 s (36 irreducible k-points) to 14 s (1,309 irreducible k-points) on 4 vCPUs (AMD EPYC), summing to 34 s.", "Together these used 8.5 vCPU-hours."]}}